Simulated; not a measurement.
{"formula": "RbTlCeCl6", "space_group": "P-31c", "property": "band gap", "method": {"name": "HSE06, without phonons or spin–orbit coupling, but for the values that name the coupling", "program": "dft", "known_error": "In our three tests on gaps that end in an empty f level, HSE06 without spin–orbit coupling lay 0 to 1.1 eV above the measured optical gap."}, "notes": ["The change that spin–orbit coupling makes to the gap is from HSE06 made self-consistent with it.", "In our tests on five halides of Tl or Pb, HSE06's gap with the coupling was 0.4 to 1.0 eV narrower than the measured one."], "structure": {"cell": {"a": 7.919, "c": 11.244}, "sites": [["Rb", "2c", "1/3", "2/3", 0.25], ["Tl", "2b", 0, 0, 0], ["Ce", "2d", "2/3", "1/3", 0.25], ["Cl", "12i", 0.0615, 0.3882, 0.6192]], "relaxed_in": "r²SCAN+rVV10", "starting_structure": "a calculated one from the Alexandria database"}, "values": {"band_gap_eV": 2.39, "gap_type": "direct", "valence_top_at": "Γ", "conduction_bottom_at": "Γ", "least_direct_gap_eV": 2.39, "band_gap_with_spin_orbit_eV": 2.22, "gap_type_with_spin_orbit": "indirect", "least_direct_gap_with_spin_orbit_eV": 2.26}, "ground_state": {"method": "r²SCAN+rVV10", "program": "dft", "energy_above_hull_meV_per_atom": 57, "band_gap_eV": 1.25, "band_gap_with_spin_orbit_eV": 1.16, "magnetic_order": "none"}, "notes_on_the_results": {"notes": ["The conduction bands are as low at M, to within 0.01 eV."]}, "run_times": {"this_property": ["HSE06 single point (18 atoms, 24 k-points): 37 s on 32 vCPUs (AMD EPYC).", "HSE06 single point (18 atoms, 12 k-points): 58 s on 16 vCPUs (Intel Xeon).", "HSE06+SOC single point (18 atoms, 12 k-points): 5.1 min on 16 vCPUs (AMD EPYC).", "Together these used 1.9 vCPU-hours."]}}